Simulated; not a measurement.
{"formula": "Fe5Al", "space_group": "Cmmm", "property": "magnetocrystalline anisotropy and orbital moments", "method": {"name": "r²SCAN with spin–orbit coupling, in the projected form, by second variation, summed by tetrahedra", "program": "dft", "known_error": "On 20 ferromagnetic metals in our tests, given their measured structures and orders, it had the measured easy direction for 16 and the anisotropy constant within a factor of two for 10, but another order can reverse its sign. r²SCAN has no unique form for spins that can tilt. On 60 random magnets with small cells, in the DFT code but with smearing, older PAW data and coarser k-meshes, the spin–orbit part in its multicollinear form, which we trust less, differed from the projected form's by a median of 21%, and had the other sign for 6. In the projected form, second variation came within 10% of self-consistent runs for 56 of the 58 of those that had both."}, "notes": ["Spin–orbit coupling is added to the collinear state by second variation. In r²SCAN the spin moments within atomic spheres are Fe1 2.59, Fe2 2.79, Fe3 2.75, Al −0.14 μB.", "The anisotropy field is 2K/M, the magnetic hardness is √(K/μ₀M²), and the bound on the energy product is for a coercivity as large as that field.", "The anisotropy is for 0 K, and includes the dipolar energy. We haven't tested the orbital moments against measurements.", "An element's sites are numbered as they come in the structure.", "The remaining notes are on the crystal's structure and ground state.", "r²SCAN puts the magnetic metals Cr, Fe and Co too low in energy beside many of their compounds, so one that has been made can seem unstable, most of all where that element is among its competing phases.", "r²SCAN can give a metal moments that are too large, or that the real one lacks, and can choose the wrong order."], "structure": {"cell": {"a": 3.038, "b": 11.874, "c": 4.013}, "sites": [["Fe", "2a", 0, 0, 0], ["Fe", "4i", 0, 0.3355, 0], ["Fe", "4j", 0, 0.1701, 0.5], ["Al", "2c", 0.5, 0, 0.5]], "relaxed_in": "r²SCAN", "starting_structure": "a calculated one from the Alexandria database"}, "values": {"anisotropy_constant_MJ_per_m3": 0.39, "anisotropy_energy_meV_per_magnetic_atom": 0.035, "easy_axis": "a", "hard_axis": "c", "direction_is_clear_of_the_k_point_error": true, "anisotropy_field_T": 0.47, "magnetic_hardness_parameter": 0.34, "bound_on_the_energy_product_kJ_per_m3": 602, "spin_magnetisation_T": 2.08, "orbital_moments_μB": {"spins along a": {"Fe1": 0.085, "Fe2": 0.051, "Fe3": 0.059, "Al": -0.002}, "spins along b": {"Fe1": 0.056, "Fe2": 0.05, "Fe3": 0.055, "Al": -0.002}}}, "ground_state": {"method": "r²SCAN", "program": "dft", "energy_above_hull_meV_per_atom": 40, "magnetic_order": "ferromagnetic"}, "notes_on_the_results": {"notes": ["The easiest direction is a. Spins along b cost 0.0352 meV per magnetic atom more, and along c, the hardest, 0.0968. The barrier between the first two is K = 0.389 MJ/m³, to within about 0.065 from the k-points and how they are summed.", "In meV per magnetic atom, the energy along b less that along a is made of +0.0262 from spin–orbit coupling in second variation with smearing, −0.0017 from removing the smearing and +0.0107 from the dipolar fields between the atoms (without a sample's shape). Half the change in each element's spin–orbit energy is Fe +0.0256, Al −0.0002. That splits what two elements cause together equally between them, and would add up to the first part if second order were exact.", "Orbital moments are means over a site's atoms, projected on orthogonalised (Löwdin) atomic orbitals, in second variation, and positive where parallel to the atom's spin.", "The dipolar part is summed over the spin density of the run without spin–orbit coupling. It leaves out each atom's field on itself, taking an atom to be all the points that lie nearest to it. With touching spheres as the atoms, it would be +0.0104 meV per magnetic atom, in place of +0.0107.", "In its projected form, r²SCAN sees the spin density only along the direction that is being tested, so a tilt of the spins away from that direction has no exchange field.", "The finest k-mesh has 5,400 points. The directions' energies are summed on it by tetrahedra, which have no smearing but converge more slowly with the k-mesh. The density, the spin and orbital moments and the elements' shares have a Gaussian smearing of 0.1 eV. The PAW data and the cutoff, of 561 eV, are the defaults of the DFT code.", "The remaining notes are on the crystal's structure and ground state.", "The crystal lies 40 meV per atom above another structure of this formula, one built by analogy with a form of Fe₄GaAl, in space group C2/m."]}, "run_times": {"this_property": ["r²SCAN single point (6 atoms, 675 k-points, spin-polarised): 30 s on 4 vCPUs (Intel Xeon).", "NumPy and SciPy, dipolar sum over the spin density: 3 s on 4 vCPUs (Intel Xeon).", "r²SCAN single point with force-theorem magnetic anisotropy, continued from the converged state (6 atoms, 675 k-points, 5,400-point k-mesh for the non-self-consistent bands, spin-polarised): 3.7 min on 4 vCPUs (Intel Xeon).", "Together these used 17 vCPU-minutes."]}}